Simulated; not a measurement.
{"material": "Pt(111) on IrO₂(110) (rutile structure)", "family": "metal films on metallic oxides", "design": {"metal": "Pt(111)", "substrate": "IrO2(110)"}, "interface": "Pt(111) on IrO₂(110) (rutile structure)", "metal_structure": "fcc", "model": "A clean film on a clean face, at 0 K. It is strained to a common cell with at least six of its atoms to a layer, and never to a smaller one or a multiple of that, even where the two lattices match, so it usually meets the face at many different sites. The work of adhesion is the work to part them, or twice the metal's surface energy if that is less. The contact angle follows from it by the Young–Dupré equation.", "method": "r²SCAN+rVV10 with PAW at 450 eV, in the DFT code. The learned potential PET-MAD searched for the face's reconstruction and the film's placing, and DFT relaxed the lowest that it found, with the ceramic's lower half held and the film's outer layers rigid. There is no dipole correction. Each material's crystal and surface energy, and an insulator's band edges, were calculated once beforehand, and aren't among this design's timed runs.", "check_against_measurements": {"summary": "No measurement of wetting was found for these crystals, so the values are unchecked. On insulating oxides and halides, the same method's changes were 0.73 J/m² off, against 0.84 for predicting none.", "properties": {}}, "known_limit": "There is no Hubbard U, and no spin unless the metal is a magnet, so the oxide's metal ions at the cut face may be poorly described.", "work_of_adhesion_J_per_m2": 2.11, "work_to_part_J_per_m2": 2.11, "work_to_part_before_sides_relax_J_per_m2": 2.71, "work_to_part_by_PET_MAD_J_per_m2": 1.51, "contact_angle_degrees": 90, "metal_surface_energy_J_per_m2": 2.1, "ceramic_surface_energy_mean_of_both_faces_J_per_m2": 2.08, "first_layer_above_highest_ceramic_atom_angstrom": 1.7, "first_layer_to_nearest_ceramic_atom": {"Pt–O": {"least_angstrom": 2.03, "mean_angstrom": 2.54}, "Pt–Ir": {"least_angstrom": 2.6, "mean_angstrom": 3.1}}, "in_the_top_angstrom_of_a_cell_of_the_bare_face": "1 O", "area_angstrom2": 79.9, "film_principal_strains": [0.0462, -0.0458], "angle_as_laid_between_film_shortest_in_plane_bond_and_face_shortest_repeat_degrees": 21.8, "k_mesh": [4, 2, 1], "crystals": ["IrO₂ is indexed in P42/mnm, with a = 4.473 Å, c = 3.159 Å, as DFT relaxed it. It started from the Crystallography Open Database's entry 2101854, which PET-MAD relaxed first."], "structure_relaxed_by_PET_MAD": {"cell_angstrom": [[-6.326, 3.159, 0.0], [-6.326, -9.477, 0.0], [0.0, 0.0, 28.399]], "elements": ["O", "O", "O", "O", "O", "O", "O", "O", "O", "O", "O", "O", "Ir", "Ir", "Ir", "Ir", "Ir", "Ir", "Ir", "Ir", "O", "O", "O", "O", "O", "O", "O", "O", "O", "O", "O", "O", "O", "O", "O", "O", "Ir", "Ir", "Ir", "Ir", "Ir", "Ir", "Ir", "Ir", "O", "O", "O", "O", "O", "O", "O", "O", "O", "O", "O", "O", "O", "O", "O", "O", "Ir", "Ir", "Ir", "Ir", "Ir", "Ir", "Ir", "Ir", "O", "O", "O", "O", "Pt", "Pt", "Pt", "Pt", "Pt", "Pt", "Pt", "Pt", "Pt", "Pt", "Pt", "Pt", "Pt", "Pt", "Pt", "Pt", "Pt", "Pt", "Pt", "Pt", "Pt", "Pt", "Pt", "Pt", "Pt", "Pt", "Pt", "Pt", "Pt", "Pt", "Pt", "Pt", "Pt", "Pt", "Pt", "Pt", "Pt", "Pt", "Pt", "Pt", "Pt", "Pt", "Pt", "Pt", "Pt", "Pt", "Pt", "Pt"], "positions_angstrom": [[-9.486, -6.317, 5.5], [-9.486, -3.158, 5.5], [-3.16, 0.001, 5.5], [-3.16, -3.158, 5.5], [-11.436, -4.738, 6.649], [-5.11, -4.738, 6.649], [-5.11, 1.58, 6.649], [-5.11, -1.579, 6.649], [-7.527, -4.738, 6.635], [-7.527, -1.579, 6.635], [-7.527, -7.897, 6.635], [-1.201, -1.579, 6.635], [-6.318, -6.318, 6.73], [-6.318, -3.158, 6.73], [-12.644, -6.318, 6.73], [-6.318, 0.001, 6.73], [-9.482, -4.738, 6.664], [-9.482, -1.579, 6.664], [-9.482, -7.897, 6.664], [-3.156, -1.579, 6.664], [-9.482, -6.318, 7.898], [-9.482, -3.159, 7.898], [-3.156, 0.0, 7.898], [-3.156, -3.159, 7.898], [-6.364, -6.318, 8.64], [-6.364, -3.159, 8.64], [-0.038, -0.0, 8.64], [-6.364, -0.0, 8.64], [-8.279, -4.739, 9.856], [-8.279, -1.58, 9.856], [-8.279, -7.898, 9.856], [-1.953, -1.58, 9.856], [-10.699, -4.739, 9.856], [-4.373, -4.739, 9.856], [-4.373, 1.58, 9.856], [-4.373, -1.58, 9.856], [-9.489, -6.318, 9.856], [-9.489, -3.159, 9.856], [-3.163, -0.0, 9.856], [-3.163, -3.159, 9.856], [-6.326, -4.739, 9.856], [-6.326, -1.58, 9.856], [-6.326, -7.898, 9.856], [-6.326, 1.58, 9.856], [-6.31, -6.325, 11.092], [-6.32, -3.162, 11.109], [-12.643, -6.316, 11.126], [-6.324, 0.009, 11.084], [-9.514, -6.324, 11.817], [-9.489, -3.155, 11.783], [-3.145, 0.014, 11.809], [-3.174, -3.173, 11.774], [-11.458, -4.7, 13.144], [-5.126, -4.749, 13.083], [-5.122, 1.57, 13.153], [-5.106, -1.587, 13.028], [-7.556, -4.724, 13.061], [-7.536, -1.569, 13.046], [-7.541, -7.886, 13.153], [-1.206, -1.617, 13.116], [-6.355, -6.295, 13.144], [-6.33, -3.154, 13.144], [-0.007, 0.002, 13.182], [-6.31, -0.019, 13.12], [-9.501, -4.713, 13.006], [-3.168, -4.741, 12.982], [-3.167, 1.585, 13.064], [-3.159, -1.606, 12.976], [-9.507, -6.218, 14.225], [-9.388, -3.11, 14.265], [-3.153, -0.107, 14.197], [-3.268, -3.201, 14.221], [-3.496, -0.682, 16.115], [-7.123, 2.114, 15.945], [-4.558, 1.728, 16.206], [-5.078, -3.122, 15.769], [-8.708, -0.143, 16.068], [-6.143, -0.428, 15.689], [-6.568, -5.878, 15.71], [-10.323, -2.798, 16.102], [-7.65, -2.974, 15.785], [-8.136, -8.039, 16.207], [-11.874, -5.232, 15.997], [-9.189, -5.569, 16.155], [-4.77, -0.203, 18.387], [-2.102, -0.424, 18.415], [-5.801, 2.525, 18.429], [-6.324, -2.497, 18.1], [-3.72, -2.77, 18.334], [-7.394, 0.119, 18.294], [-7.845, -4.799, 18.289], [-5.227, -5.097, 18.247], [-8.917, -2.198, 18.336], [-9.454, -7.237, 18.471], [-6.773, -7.398, 18.398], [-10.477, -4.575, 18.353], [-5.956, 0.805, 20.633], [-3.32, 0.542, 20.633], [-0.684, 0.279, 20.633], [-7.537, -1.564, 20.633], [-4.901, -1.827, 20.633], [-2.265, -2.09, 20.633], [-9.118, -3.933, 20.633], [-6.483, -4.196, 20.633], [-3.847, -4.46, 20.633], [-10.7, -6.303, 20.633], [-8.064, -6.566, 20.633], [-5.428, -6.829, 20.633], [-3.495, -1.125, 22.899], [-7.186, 1.771, 22.899], [-4.55, 1.508, 22.899], [-5.077, -3.494, 22.899], [-8.767, -0.599, 22.899], [-6.131, -0.862, 22.899], [-6.658, -5.864, 22.899], [-10.349, -2.968, 22.899], [-7.713, -3.231, 22.899], [-8.24, -8.233, 22.899], [-11.93, -5.337, 22.899], [-9.294, -5.6, 22.899]]}, "structure_relaxed_by_DFT": {"cell_angstrom": [[-6.326, 3.159, 0.0], [-6.326, -9.477, 0.0], [0.0, 0.0, 28.399]], "elements": ["O", "O", "O", "O", "O", "O", "O", "O", "O", "O", "O", "O", "Ir", "Ir", "Ir", "Ir", "Ir", "Ir", "Ir", "Ir", "O", "O", "O", "O", "O", "O", "O", "O", "O", "O", "O", "O", "O", "O", "O", "O", "Ir", "Ir", "Ir", "Ir", "Ir", "Ir", "Ir", "Ir", "O", "O", "O", "O", "O", "O", "O", "O", "O", "O", "O", "O", "O", "O", "O", "O", "Ir", "Ir", "Ir", "Ir", "Ir", "Ir", "Ir", "Ir", "O", "O", "O", "O", "Pt", "Pt", "Pt", "Pt", "Pt", "Pt", "Pt", "Pt", "Pt", "Pt", "Pt", "Pt", "Pt", "Pt", "Pt", "Pt", "Pt", "Pt", "Pt", "Pt", "Pt", "Pt", "Pt", "Pt", "Pt", "Pt", "Pt", "Pt", "Pt", "Pt", "Pt", "Pt", "Pt", "Pt", "Pt", "Pt", "Pt", "Pt", "Pt", "Pt", "Pt", "Pt", "Pt", "Pt", "Pt", "Pt", "Pt", "Pt"], "positions_angstrom": [[-9.486, -6.317, 5.5], [-9.486, -3.158, 5.5], [-3.16, 0.001, 5.5], [-3.16, -3.158, 5.5], [-11.436, -4.738, 6.649], [-5.11, -4.738, 6.649], [-5.11, 1.58, 6.649], [-5.11, -1.579, 6.649], [-7.527, -4.738, 6.635], [-7.527, -1.579, 6.635], [-7.527, -7.897, 6.635], [-1.201, -1.579, 6.635], [-6.318, -6.318, 6.73], [-6.318, -3.158, 6.73], [-12.644, -6.318, 6.73], [-6.318, 0.001, 6.73], [-9.482, -4.738, 6.664], [-9.482, -1.579, 6.664], [-9.482, -7.897, 6.664], [-3.156, -1.579, 6.664], [-9.482, -6.318, 7.898], [-9.482, -3.159, 7.898], [-3.156, 0.0, 7.898], [-3.156, -3.159, 7.898], [-6.364, -6.318, 8.64], [-6.364, -3.159, 8.64], [-0.038, -0.0, 8.64], [-6.364, -0.0, 8.64], [-8.279, -4.739, 9.856], [-8.279, -1.58, 9.856], [-8.279, -7.898, 9.856], [-1.953, -1.58, 9.856], [-10.699, -4.739, 9.856], [-4.373, -4.739, 9.856], [-4.373, 1.58, 9.856], [-4.373, -1.58, 9.856], [-9.489, -6.318, 9.856], [-9.489, -3.159, 9.856], [-3.163, 0.0, 9.856], [-3.163, -3.159, 9.856], [-6.326, -4.739, 9.856], [-6.326, -1.58, 9.856], [-6.326, -7.898, 9.856], [-6.326, 1.58, 9.856], [-6.31, -6.328, 11.081], [-6.328, -3.164, 11.096], [-12.638, -6.317, 11.119], [-6.327, 0.006, 11.074], [-9.512, -6.338, 11.81], [-9.488, -3.166, 11.776], [-3.146, 0.012, 11.802], [-3.174, -3.181, 11.767], [-11.45, -4.718, 13.125], [-5.121, -4.754, 13.03], [-5.118, 1.56, 13.139], [-5.102, -1.597, 12.977], [-7.558, -4.734, 13.011], [-7.541, -1.585, 13.008], [-7.545, -7.896, 13.144], [-1.213, -1.621, 13.098], [-6.349, -6.305, 13.136], [-6.328, -3.165, 13.117], [-0.008, -0.012, 13.171], [-6.313, -0.03, 13.11], [-9.502, -4.728, 12.974], [-3.168, -4.754, 12.955], [-3.168, 1.573, 13.046], [-3.16, -1.612, 12.946], [-9.512, -6.232, 14.186], [-9.4, -3.127, 14.221], [-3.145, -0.116, 14.164], [-3.264, -3.213, 14.182], [-3.491, -0.753, 16.063], [-7.122, 2.082, 15.868], [-4.553, 1.667, 16.131], [-5.063, -3.154, 15.69], [-8.695, -0.21, 16.019], [-6.128, -0.49, 15.667], [-6.572, -5.839, 15.698], [-10.328, -2.806, 16.052], [-7.657, -3.003, 15.738], [-8.136, -8.067, 16.122], [-11.862, -5.247, 15.932], [-9.2, -5.597, 16.093], [-4.768, -0.175, 18.306], [-2.079, -0.397, 18.318], [-5.785, 2.554, 18.328], [-6.305, -2.482, 18.025], [-3.702, -2.743, 18.242], [-7.37, 0.145, 18.222], [-7.826, -4.798, 18.194], [-5.213, -5.08, 18.188], [-8.899, -2.198, 18.247], [-9.448, -7.234, 18.363], [-6.771, -7.384, 18.293], [-10.478, -4.58, 18.258], [-5.94, 0.852, 20.515], [-3.305, 0.589, 20.515], [-0.669, 0.326, 20.515], [-7.522, -1.517, 20.515], [-4.886, -1.78, 20.515], [-2.25, -2.043, 20.515], [-9.104, -3.886, 20.515], [-6.468, -4.149, 20.515], [-3.832, -4.413, 20.515], [-10.685, -6.256, 20.515], [-8.049, -6.519, 20.515], [-5.413, -6.782, 20.515], [-3.48, -1.078, 22.782], [-7.171, 1.818, 22.782], [-4.535, 1.555, 22.782], [-5.062, -3.447, 22.782], [-8.752, -0.552, 22.782], [-6.116, -0.815, 22.782], [-6.643, -5.817, 22.782], [-10.334, -2.921, 22.782], [-7.698, -3.184, 22.782], [-8.225, -8.186, 22.782], [-11.915, -5.29, 22.782], [-9.279, -5.553, 22.782]]}, "run_times": ["search of a film's placings with PET-MAD (120 atoms): 87 s on 16 vCPUs (Intel Xeon).", "r²SCAN+rVV10 relaxation of a slab, 5 runs (48 to 120 atoms): 62 to 305 s each on 16 vCPUs (AMD EPYC, Intel Xeon)."]}